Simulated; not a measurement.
{"formula": "TlClO4", "space_group": "Pnma", "property": "effective masses", "method": {"name": "r²SCAN without spin–orbit coupling or phonons, as the bare bands' conductivity masses, averaged over each edge's carriers at 300 K", "program": "The DFT code and BoltzTraP2 26.3.1", "known_error": "Without spin–orbit coupling, masses in compounds of Tl, Pb, Bi, Po or At can be far off, and in our tests on two lead chalcogenides were about four times the measured ones or more."}, "notes": ["A carrier's mass is the harmonic mean over directions.", "The distance to the next band is the least at one k-point, among the states within 0.1 eV of the edge.", "Spin–orbit coupling on its heavy atoms can change the masses markedly.", "Coordinates of k are in the reciprocal axes of the conventional cell.", "The remaining notes are on the crystal's structure and ground state.", "The gap in r²SCAN is typically 20 to 30% too narrow, by our tests.", "With spin–orbit coupling a gap in r²SCAN is usually too narrow, so it needn't be nearer the real one than the gap without."], "caution": "The crystal's structure or ground state is in some doubt; see the notes after the results.", "values": {"electron_mass_mₑ": 0.73, "electron_masses_by_direction_mₑ": {"along c": 0.61, "along a": 0.79, "along b": 0.85}, "electron_density_of_states_mass_mₑ": 1.2, "effective_density_of_conduction_states_at_300_K_per_cm3": 3.2e+19, "conduction_bottom_at": "zone-boundary point k = (0, 0.5, 0.5)", "distance_to_the_next_conduction_band_eV": 0.0, "hole_mass_mₑ": 2.4, "hole_masses_by_direction_mₑ": {"along c": 1.6, "along a": 1.9, "along b": 9.6}, "hole_density_of_states_mass_mₑ": 3.7, "effective_density_of_valence_states_at_300_K_per_cm3": 1.8e+20, "valence_top_at": "Γ", "distance_to_the_next_valence_band_eV": 0.02}, "structure": {"cell": {"a": 9.28, "b": 5.77, "c": 7.476}, "sites": [["Tl", "4c", 0.1782, 0.25, 0.1673], ["Cl", "4c", 0.0723, 0.25, 0.6901], ["O", "4c", 0.192, 0.25, 0.5652], ["O", "4c", 0.4369, 0.25, 0.9041], ["O", "8d", 0.0822, 0.045, 0.8035]], "relaxed_in": "r²SCAN", "starting_structure": "a calculated one from the Materials Cloud three-dimensional crystals database, as copied in the data set Massive Atomic Diversity"}, "ground_state": {"method": "r²SCAN", "program": "dft", "energy_above_hull_meV_per_atom": 104, "magnetic_order": "none"}, "notes_on_the_results": {"notes": ["Two bands meet at the conduction bottom, to within 5 meV.", "The remaining notes are on the crystal's structure and ground state.", "Learned potentials relaxed some other structures of this formula and put them higher, and DFT didn't calculate them, so one may still be lower."]}, "run_times": {"this_property": ["r²SCAN single point with band energies, 5 runs (24 atoms, 24 k-points): from 10 s (bands at 30 k-points) to 26 s (bands at 320 k-points) on 16 vCPUs (AMD EPYC), summing to 97 s.", "r²SCAN single point with band energies, 2 runs (24 atoms, 24 k-points): 12 s (bands at 1 k-point) and 16 s (bands at 14 k-points) on 4 vCPUs (AMD EPYC).", "BoltzTraP2, band interpolation and Boltzmann transport (24 atoms, 10 bands, 440 irreducible k-points): 11 s on 4 vCPUs (AMD EPYC).", "Together these used 28 vCPU-minutes."]}}